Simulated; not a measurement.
{"formula": "BaLaPd2In4", "space_group": "Amm2", "property": "electric field gradients and quadrupole couplings", "method": {"name": "r²SCAN", "program": "our DFT code", "known_error": "In our tests on 74 crystals, 83 quadrupole couplings of various elements lay typically 10% from the measured ones, and within 25% four times in five, though small ones can be far off."}, "notes": ["The gradients are for atoms at rest. Vzz is the tensor's principal value of largest size. A coupling is the size of eQVzz/h, for the isotope's tabulated quadrupole moment Q (Stone, IAEA, INDC(NDS)-0833, 2021). A site's number counts its element's sites in the structure's order.", "Spin–orbit coupling is left out, which can move the gradients at and beside In. In our tests it moved some heavy elements' by next to nothing, and Bi's in Bi₂Se₃ by over half."], "caution": "Some of these results are doubtful; see the notes after them.", "structure": {"cell": {"a": 7.923, "b": 4.61, "c": 11.063}, "sites": [["Ba", "2a", 0, 0, 0], ["La", "2b", 0.5, 0, 0.124], ["Pd", "2a", 0, 0, 0.2767], ["Pd", "2b", 0.5, 0, 0.8474], ["In", "4c", 0.2026, 0, 0.7146], ["In", "4c", 0.309, 0, 0.4084]], "relaxed_in": "r²SCAN", "starting_structure": "a calculated one from the Open Quantum Materials Database"}, "values": {"sites": {"Ba": {"Vzz_1e21_V_per_m2": 5.46, "asymmetry": 0.03, "isotope": "137Ba", "quadrupole_coupling_size_MHz": 31.1, "highest_NQR_line_MHz": 15.6}, "La": {"Vzz_1e21_V_per_m2": 12.6, "asymmetry": 0.39, "isotope": "139La", "quadrupole_coupling_size_MHz": 62.6, "highest_NQR_line_MHz": 13.2}, "Pd1": {"Vzz_1e21_V_per_m2": 10.1, "asymmetry": 0.25, "isotope": "105Pd", "quadrupole_coupling_size_MHz": 161, "highest_NQR_line_MHz": 47.8}, "Pd2": {"Vzz_1e21_V_per_m2": 5.61, "asymmetry": 0.89, "isotope": "105Pd", "quadrupole_coupling_size_MHz": 89.5, "highest_NQR_line_MHz": 24.1}, "In1": {"Vzz_1e21_V_per_m2": 9.43, "asymmetry": 0.42, "Vzz_axis": "at 62° to its shortest bond (to Pd)", "isotope": "115In", "quadrupole_coupling_size_MHz": 176, "highest_NQR_line_MHz": 28.9}, "In2": {"Vzz_1e21_V_per_m2": 7.38, "asymmetry": 0.22, "Vzz_axis": "along c", "isotope": "115In", "quadrupole_coupling_size_MHz": 138, "highest_NQR_line_MHz": 22.9}}}, "ground_state": {"method": "r²SCAN", "program": "our DFT code", "energy_above_hull_meV_per_atom": 46, "magnetic_order": "none"}, "notes_on_the_results": {"notes": ["By Löwdin's projections, In1's p orbital along the axis of Vzz holds 0.63 electrons, and the two across it 0.73 each on average; In2's p orbital along the axis of Vzz holds 0.67 electrons, and the two across it 0.74 each on average. These counts move charge from anions to cations, so they compare only between sites with like neighbours, and to about 0.03 electron. In our tests an imbalance of under 0.2 electron followed the gradient poorly.", "The gradient at Pd1 and Pd2 is what is left of large parts that cancel. In our repeats of gradients over 0.3 × 10²¹ V/m² that passed our other checks, our DFT code's and VASP's sizes differed by over a quarter at 3 of 36 sites of Pd and 12 of 55 of Pt.", "At Ba, La, Pd1 and Pd2, a coarser mesh of k-points may change the gradient by up to a quarter, or by 0.04 × 10²¹ V/m² where it is small.", "Where the asymmetry is near 1, Vzz's sign and axis say little."]}, "run_times": {"this_property": ["Our DFT code, r²SCAN single point with electric field gradients, 2 runs (8 atoms): 27 s (960 k-points) and 43 s (2,160 k-points) on 16 vCPUs (AMD EPYC).", "Our DFT code, r²SCAN single point (8 atoms, 480 k-points): 57 s on 4 vCPUs (AMD EPYC).", "Together these used 22 vCPU-minutes."]}}